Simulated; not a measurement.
{"formula": "BaRhAuSb2", "space_group": "P4/nmm", "property": "Mössbauer parameters", "of": {"nucleus": "121Sb"}, "method": {"name": "r²SCAN+rVV10", "program": "dft", "known_error": "In our tests its isomer shifts missed 16 measured ones by 0.5 mm/s on average, and its quadrupole couplings missed 83 measured ones of various elements, three of them Sb's, by 10% in the median."}, "notes": ["The parameters are for atoms at rest. Velocities are for the γ ray of 37.13 keV. The coupling is eQVzz, for the ground level's tabulated quadrupole moment Q of −543 mb (Stone, IAEA, INDC(NDS)-0833, 2021). A site's number counts its element's sites in the structure's order.", "The isomer shift is against InSb, from the density at the nucleus by a straight line that is fitted to the measured shifts of 16 sites. In our tests that line put InSb itself at +0.47 mm/s, and not at zero. How well it ranks similar crystals hasn't been tested.", "Spin–orbit coupling is left out, which can move the gradients at and beside Au and Sb. In our tests it moved some heavy elements' by next to nothing, and Bi's in Bi₂Se₃ by over half."], "caution": "Some of these results are doubtful; see the notes after them.", "values": {"sites": {"Sb1": {"isomer_shift_mm_per_s": 0.96, "quadrupole_coupling_mm_per_s": 6.7, "Vzz_1e21_V_per_m2": -15.3, "asymmetry": 0.0, "Vzz_axis": "along c"}, "Sb2": {"isomer_shift_mm_per_s": 0.38, "quadrupole_coupling_mm_per_s": 0.2, "Vzz_1e21_V_per_m2": -0.45, "asymmetry": 0.24, "Vzz_axis": "along c (towards a neighbouring Rh)"}}, "mean_isomer_shift_mm_per_s": 0.67}, "structure": {"origin_choice": 2, "cell": {"a": 4.777, "c": 10.644}, "sites": [["Ba", "2c", 0.25, 0.25, 0.2466], ["Rh", "2c", 0.25, 0.25, 0.6085], ["Au", "2a", 0.75, 0.25, 0], ["Sb", "2b", 0.75, 0.25, 0.5], ["Sb", "2c", 0.25, 0.25, 0.8544]], "relaxed_in": "r²SCAN+rVV10", "starting_structure": "a calculated one from the Open Quantum Materials Database"}, "ground_state": {"method": "r²SCAN+rVV10", "program": "dft", "energy_above_hull_meV_per_atom": 71, "magnetic_order": "none"}, "notes_on_the_results": {"notes": ["At Sb2, a coarser mesh of k-points changes the quadrupole coupling by 0.03 mm/s.", "By Löwdin's projections, Sb1's valence shell holds 1.54 s and 3.30 p electrons, of which the p orbital along the axis of Vzz holds 1.22 electrons, and the two across it 1.04 each on average; Sb2's valence shell holds 1.60 s and 3.59 p electrons, of which the p orbital along the axis of Vzz holds 1.17 electrons, and the two across it 1.21 each on average. These counts move charge from anions to cations, so they compare only between sites with like neighbours, and to about 0.03 electron. In our tests an imbalance of under 0.2 electron followed the gradient poorly. In a few test crystals an s electron was worth about −19 mm/s of shift, and a p electron +1.", "The remaining notes are on the crystal's structure and ground state.", "The crystal's relaxation began in space group P2_1/m with 10 atoms in the primitive cell, and ended within 0.03 Å of the higher symmetry of space group P4/nmm."]}, "run_times": {"this_property": ["r²SCAN+rVV10 single point with electric field gradients, 2 runs (10 atoms): 41 s (770 k-points) and 91 s (1,584 k-points) on 16 vCPUs (Intel Xeon).", "r²SCAN+rVV10 single point (10 atoms, 384 k-points): 39 s on 16 vCPUs (Intel Xeon).", "Together these used 46 vCPU-minutes."]}}